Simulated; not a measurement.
{"material": "amorphous SiO₂/largely crystalline HfO₂ with an oxide layer of 50% Ca and 50% Ce, at 10.9×10¹⁴ cations/cm²", "family": "thinner and thicker dipole layers between amorphous silica and largely crystalline hafnia", "design": {"dopant": "Ca", "codopant": "Ce", "share": 50, "cations": 12}, "added_cations_1e14_per_cm2": {"Ca": 5.44, "Ce": 5.44}, "method": "Learned potentials made this structure. NEP89 quenched the two films, and PET-MAD relaxed them, and then, with every mass set to 25 u, melted the middle of the stack at 5000 K, held it at 3200 K for 4.5 ps, cooled it to 1400 K in 9 ps and then to 100 K, and relaxed it. r²SCAN at 500 eV (PAW, Γ point, dipole correction) then relaxed it for up to 12 steps, towards 0.12 eV/Å. Atoms tagged 0 stayed where the potentials put them, and those tagged 2 moved as one body. The undoped stacks' and crystalline oxides' values were calculated beforehand in the DFT code, with the same PAW files. A threshold shift is the vacuum step of a blank, which is the same stack with a layer of HfO₂, less this stack's. The blank's layer has as many cations as this one. What HSE06 adds to the blank is taken from a blank with eight. No cell was tested for whether bonds still join the silica to the hafnia.", "check_against_measurements": "At this dose the method failed its check. With La, Al and Y, mean shifts from the blank were 0.37 V off, where predicting no shift gives 0.29, though the three came out in the measured order. From the stack with no layer, which wasn't the check's zero, they were 0.20 V off. The measured values were interpolated or scaled from other doses, and the other elements and quantities are unchecked at this one. No measured shift was compared for Ca. No measured shift was compared for Ce.", "limits": "There is no silicon channel, gate metal or fixed charge, and the layer was put at the interface by hand. The potentials have no explicit long-range electrostatics. PET-MAD's energies favour large dipoles more than r²SCAN's do, so it probably exaggerates differences between layers. The slab's free faces can set its gap. The melt's height is fixed by an assumed volume for each oxide, which the added thickness mostly repeats.", "note": "This is one small glass. Its step scatters from glass to glass by 0.6 to 1.2 V, depending on the layer, so only the mean of many is a prediction. A state's shares are as the DFT code divides it among the atoms, and another division would give other shares.", "zero_of_the_shifts": "The blank only adds HfO₂ to HfO₂, which should shift nothing, yet its vacuum step lies 0.41 ± 0.05 V from that of the stack with no layer, for an unknown cause. So the zero of these shifts is unsure by about that much, and those from the blank were mostly more negative than the measured ones.", "threshold_shift_of_all_cells_V": {"mean": -0.842, "standard_error": 0.06, "cells": 122, "mean_from_the_stack_with_no_layer": -0.416}, "r2SCAN": {"vacuum_step_hafnia_less_silica_eV": -1.376, "slab_gap_eV": 1.019, "highest_filled_state_shares": {"O": 0.94, "Si": 0.03, "Hf": 0.0, "Ce": 0.01, "Ca": 0.02}, "lowest_empty_state_shares": {"O": 0.05, "Si": 0.0, "Hf": 0.0, "Ce": 0.95, "Ca": 0.0}, "threshold_shift_V": -0.606, "largest_force_left_eV_per_angstrom": 0.372, "dopants": {"Ca": {"effective_coordination_number": 4.66, "oxygen_bond_angstrom": 2.365, "share_of_its_oxygens_on_Si": 0.78, "share_of_its_oxygens_on_Hf": 0.17}, "Ce": {"effective_coordination_number": 4.6, "oxygen_bond_angstrom": 2.219, "share_of_its_oxygens_on_Si": 0.35, "share_of_its_oxygens_on_Hf": 0.55}}, "Si_O_Si_bridges": 37, "oxygens_on_one_Si": 22, "O_O_bonds": 0}, "structure_from_the_learned_potentials": {"cell_angstrom": [10.5, 10.5, 30.0], "elements": "O O O O Si O Si O O O O O Si O O Si Si Si O Si Si O O O Si O Si O O Si O O O Si O O O O O Si Si O O Si O O O O O Si Si O O O O O O Si Si O Si O O O Si Si O O Si O O Si O O Hf Hf O O O O O O O O O Hf Hf O Hf O Hf Hf Hf Hf O O Hf O Hf O O O O O O O O Hf Hf O Hf Hf Hf O O O Hf O O O O O O Hf O Hf O O O O O O Hf Hf O O O Hf O O O O Hf Hf Ce Ce O O O O O O Ca Ca O O O O O Ca O Ce Ca Ca Ca Ce O Ce O O Ce O O O", "tags": "101100001101111010111001000011101101111100010001011101000000111001010010112112121122211212111222212212111212222211222221211211111212212111122212111111111111111111111111111111", "positions_angstrom": [[5.686, 6.643, 9.888], [8.443, 6.073, 7.657], [5.566, 9.085, 18.664], [6.943, 3.282, 14.014], [9.724, 2.888, 8.139], [2.887, 0.908, 7.843], [4.263, 3.494, 6.811], [10.034, 6.24, 5.647], [0.656, 9.056, 10.038], [10.292, 4.877, 18.477], [4.219, 4.968, 6.144], [9.322, 6.518, 10.234], [3.657, 1.735, 9.036], [7.311, 0.332, 16.932], [1.534, 1.617, 15.752], [7.697, 0.242, 5.668], [5.402, 3.773, 14.1], [8.454, 5.959, 6.024], [9.807, 4.894, 13.574], [1.63, 0.171, 15.0], [0.658, 2.872, 15.259], [3.634, 6.554, 8.006], [2.22, 6.694, 5.842], [5.284, 4.575, 15.535], [1.938, 1.7, 6.757], [7.77, 4.581, 5.434], [6.352, 8.117, 5.928], [4.83, 7.526, 5.784], [7.815, 4.368, 10.0], [6.108, 0.664, 10.33], [4.256, 0.973, 16.206], [3.028, 2.708, 6.055], [8.908, 8.784, 8.794], [8.844, 5.45, 9.142], [8.655, 2.882, 6.951], [9.114, 2.043, 9.382], [4.337, 2.517, 13.982], [7.504, 3.946, 17.186], [9.184, 6.492, 15.612], [8.294, 2.851, 10.542], [7.491, 9.409, 8.311], [9.236, 10.458, 5.225], [0.541, 7.594, 7.742], [8.388, 7.39, 14.485], [6.641, 9.567, 5.196], [3.904, 3.24, 8.403], [10.012, 4.357, 8.773], [7.675, 10.017, 12.6], [6.643, 8.289, 7.511], [4.14, 6.703, 9.584], [4.33, 0.996, 14.612], [3.282, 7.992, 10.117], [7.672, 0.173, 7.302], [1.045, 4.508, 11.602], [0.144, 10.117, 7.51], [0.609, 8.67, 5.341], [5.844, 3.1, 6.64], [0.024, 8.908, 8.59], [0.727, 7.261, 6.142], [7.322, 1.73, 5.116], [10.479, 3.824, 12.589], [2.99, 1.699, 10.485], [3.121, 6.829, 14.539], [1.306, 0.767, 5.585], [0.179, 10.134, 5.879], [6.104, 9.795, 12.821], [0.671, 2.4, 7.558], [9.274, 3.002, 11.819], [3.73, 6.478, 6.408], [7.495, 7.1, 5.382], [5.14, 1.063, 9.121], [7.357, 3.101, 6.023], [2.081, 9.684, 16.255], [4.156, 0.581, 19.028], [7.305, 7.06, 24.456], [3.641, 2.388, 19.562], [5.41, 3.302, 18.911], [8.453, 1.81, 24.884], [10.146, 1.505, 21.236], [8.779, 3.561, 23.071], [5.17, 8.777, 16.159], [9.364, 9.196, 17.429], [3.203, 5.306, 24.881], [0.805, 3.557, 22.878], [0.766, 8.809, 24.836], [9.133, 9.318, 19.485], [4.016, 9.796, 17.359], [8.454, 8.808, 24.884], [6.223, 3.954, 20.688], [6.054, 3.562, 22.871], [7.089, 8.646, 17.193], [1.32, 10.446, 20.926], [5.728, 5.013, 17.554], [7.305, 3.56, 24.457], [3.209, 8.813, 24.88], [6.012, 8.811, 24.825], [4.645, 8.812, 23.35], [4.738, 5.22, 21.181], [9.896, 8.81, 23.362], [3.208, 1.81, 24.88], [3.844, 5.666, 17.882], [3.524, 3.56, 23.063], [9.398, 7.784, 13.334], [10.079, 8.91, 21.266], [2.248, 1.701, 20.789], [3.529, 7.061, 23.071], [2.171, 3.414, 18.726], [4.644, 1.812, 23.35], [7.308, 0.059, 24.457], [0.764, 1.812, 24.838], [9.896, 1.811, 23.363], [2.058, 3.559, 24.46], [5.671, 10.416, 20.394], [1.207, 6.874, 16.744], [8.777, 7.063, 23.065], [6.008, 5.311, 24.828], [2.058, 7.06, 24.461], [6.055, 7.059, 22.869], [0.807, 7.063, 22.877], [5.119, 1.931, 21.083], [3.528, 0.063, 23.064], [4.898, 8.816, 21.205], [2.169, 6.044, 19.837], [2.063, 0.06, 24.462], [2.85, 8.461, 18.378], [0.889, 7.17, 20.826], [1.214, 4.228, 15.962], [7.583, 0.142, 19.826], [6.534, 6.681, 16.825], [0.76, 5.314, 24.829], [9.873, 5.621, 21.094], [8.45, 5.313, 24.88], [4.642, 5.31, 23.352], [8.758, 5.826, 19.381], [6.012, 1.813, 24.824], [6.603, 5.591, 19.391], [0.587, 10.064, 19.124], [1.737, 5.19, 17.701], [7.907, 7.782, 19.05], [8.781, 0.06, 23.071], [0.807, 0.059, 22.881], [6.056, 0.059, 22.871], [0.877, 8.613, 17.564], [9.892, 5.313, 23.356], [0.182, 3.184, 20.165], [4.986, 6.996, 14.736], [3.288, 5.481, 10.342], [0.288, 10.215, 14.311], [10.366, 7.457, 19.133], [5.661, 0.233, 14.09], [4.98, 4.777, 12.902], [5.548, 8.287, 12.911], [3.178, 3.671, 11.736], [2.792, 9.745, 11.344], [2.251, 8.65, 20.989], [9.553, 2.606, 15.521], [6.993, 9.936, 9.753], [7.232, 6.312, 13.964], [2.969, 0.25, 13.979], [6.59, 5.928, 11.7], [0.874, 2.874, 13.596], [4.1, 7.17, 19.845], [9.206, 8.782, 11.42], [0.799, 6.672, 14.356], [8.595, 0.237, 14.682], [8.302, 4.519, 15.198], [7.699, 8.665, 15.211], [7.936, 1.956, 18.056], [1.406, 7.546, 12.201], [9.865, 2.006, 18.575], [1.358, 6.588, 10.55], [8.192, 3.766, 20.079], [6.974, 1.956, 10.837], [5.247, 0.027, 11.559]]}, "structure_after_r2SCAN": {"cell_angstrom": [10.5, 10.5, 30.0], "elements": "O O O O Si O Si O O O O O Si O O Si Si Si O Si Si O O O Si O Si O O Si O O O Si O O O O O Si Si O O Si O O O O O Si Si O O O O O O Si Si O Si O O O Si Si O O Si O O Si O O Hf Hf O O O O O O O O O Hf Hf O Hf O Hf Hf Hf Hf O O Hf O Hf O O O O O O O O Hf Hf O Hf Hf Hf O O O Hf O O O O O O Hf O Hf O O O O O O Hf Hf O O O Hf O O O O Hf Hf Ce Ce O O O O O O Ca Ca O O O O O Ca O Ce Ca Ca Ca Ce O Ce O O Ce O O O", "tags": "101100001101111010111001000011101101111100010001011101000000111001010010112112121122211212111222212212111212222211222221211211111212212111122212111111111111111111111111111111", "positions_angstrom": [[5.52, 6.508, 9.943], [8.443, 6.073, 7.657], [4.83, 8.794, 18.433], [6.561, 2.832, 14.267], [9.724, 2.888, 8.139], [2.887, 0.908, 7.843], [4.263, 3.494, 6.811], [10.034, 6.24, 5.647], [0.649, 9.09, 10.034], [9.646, 4.481, 18.23], [4.219, 4.968, 6.144], [9.254, 6.427, 10.254], [3.642, 1.742, 9.018], [6.618, 0.061, 16.779], [1.075, 1.207, 15.543], [7.697, 0.242, 5.668], [5.066, 3.424, 14.037], [8.454, 5.959, 6.024], [9.545, 4.698, 13.656], [1.16, -0.156, 14.653], [0.281, 2.519, 15.071], [3.634, 6.554, 8.006], [2.22, 6.694, 5.842], [4.711, 4.216, 15.436], [1.938, 1.7, 6.757], [7.77, 4.581, 5.434], [6.352, 8.117, 5.928], [4.83, 7.526, 5.784], [7.712, 4.302, 9.848], [6.032, 0.588, 10.303], [3.676, 0.666, 16.014], [3.028, 2.708, 6.055], [8.909, 8.765, 8.747], [8.799, 5.411, 9.115], [8.655, 2.882, 6.951], [9.086, 2.017, 9.353], [3.955, 2.214, 13.799], [7.065, 4.022, 17.276], [8.566, 6.227, 15.822], [8.162, 2.803, 10.436], [7.491, 9.409, 8.311], [9.236, 10.458, 5.225], [0.541, 7.594, 7.742], [7.939, 7.058, 14.546], [6.641, 9.567, 5.196], [3.904, 3.24, 8.403], [10.012, 4.357, 8.773], [7.444, 9.862, 12.684], [6.643, 8.289, 7.511], [3.99, 6.608, 9.605], [3.89, 0.693, 14.43], [3.127, 7.885, 10.169], [7.672, 0.173, 7.302], [0.839, 4.551, 11.711], [0.144, 10.117, 7.51], [0.609, 8.67, 5.341], [5.844, 3.1, 6.64], [0.024, 8.908, 8.59], [0.727, 7.261, 6.142], [7.322, 1.73, 5.116], [10.253, 3.744, 12.573], [2.926, 1.686, 10.444], [2.812, 6.268, 14.133], [1.306, 0.767, 5.585], [0.179, 10.134, 5.879], [5.872, 9.572, 12.742], [0.671, 2.4, 7.558], [9.048, 3.016, 11.759], [3.73, 6.478, 6.408], [7.495, 7.1, 5.382], [5.089, 1.02, 9.093], [7.357, 3.101, 6.023], [1.435, 9.232, 15.851], [3.438, 0.278, 18.774], [6.479, 6.694, 24.176], [2.922, 2.054, 19.373], [4.75, 2.961, 18.66], [7.627, 1.444, 24.604], [9.394, 1.135, 20.934], [7.953, 3.196, 22.791], [4.464, 8.481, 15.902], [8.742, 8.984, 17.093], [2.377, 4.941, 24.601], [-0.021, 3.192, 22.598], [-0.06, 8.444, 24.556], [8.454, 9.082, 19.148], [3.315, 9.472, 17.11], [7.628, 8.442, 24.604], [5.488, 3.635, 20.478], [5.228, 3.196, 22.591], [6.347, 8.366, 16.994], [0.614, 10.065, 20.69], [5.036, 4.75, 17.366], [6.479, 3.194, 24.177], [2.383, 8.448, 24.6], [5.187, 8.446, 24.545], [3.819, 8.446, 23.07], [3.881, 4.819, 20.9], [9.071, 8.445, 23.082], [2.382, 1.445, 24.6], [3.173, 5.363, 17.813], [2.698, 3.194, 22.783], [9.069, 7.498, 13.531], [9.289, 8.565, 20.954], [1.557, 1.302, 20.581], [2.703, 6.695, 22.791], [1.433, 3.065, 18.582], [3.818, 1.446, 23.07], [6.482, -0.307, 24.177], [-0.062, 1.446, 24.558], [9.07, 1.445, 23.083], [1.232, 3.193, 24.18], [4.924, 10.076, 20.157], [0.688, 6.525, 16.52], [7.951, 6.698, 22.785], [5.182, 4.945, 24.548], [1.232, 6.694, 24.181], [5.229, 6.693, 22.589], [-0.019, 6.697, 22.597], [4.398, 1.587, 20.836], [2.702, -0.303, 22.784], [4.087, 8.49, 20.94], [1.377, 5.689, 19.64], [1.237, -0.306, 24.182], [2.134, 8.167, 18.157], [0.015, 6.798, 20.541], [0.791, 3.833, 15.852], [6.832, -0.189, 19.601], [5.738, 6.436, 16.66], [-0.066, 4.949, 24.549], [9.044, 5.258, 20.736], [7.625, 4.947, 24.6], [3.816, 4.944, 23.072], [7.953, 5.447, 18.913], [5.186, 1.447, 24.544], [5.851, 5.319, 19.274], [-0.069, 9.742, 18.86], [1.098, 4.855, 17.558], [7.23, 7.507, 18.718], [7.955, -0.306, 22.791], [-0.019, -0.307, 22.601], [5.23, -0.306, 22.591], [0.208, 8.262, 17.294], [9.066, 4.948, 23.076], [-0.606, 2.836, 19.883], [4.636, 6.726, 14.426], [3.059, 5.4, 10.291], [-0.17, 10.104, 13.815], [9.653, 7.15, 18.771], [5.235, -0.09, 14.005], [4.881, 4.431, 12.783], [5.353, 8.04, 12.707], [2.96, 3.609, 11.704], [2.672, 9.802, 11.145], [1.462, 8.231, 20.752], [9.178, 2.261, 15.274], [6.957, 9.904, 9.74], [6.921, 5.91, 13.922], [2.551, -0.042, 13.714], [6.559, 5.785, 11.617], [0.606, 2.649, 13.447], [3.286, 6.831, 19.678], [9.464, 8.939, 11.946], [0.542, 6.416, 14.204], [8.127, -0.022, 14.804], [8.02, 4.18, 15.218], [7.028, 8.302, 15.059], [6.997, 1.707, 17.976], [1.012, 7.606, 12.223], [8.95, 1.622, 18.311], [1.183, 6.577, 10.564], [7.414, 3.342, 19.844], [6.871, 1.901, 10.794], [5.128, -0.1, 11.471]]}, "run_times": ["melt and quench of 2 cells with the learned potential PET-MAD, 64 runs (174 atoms): 2,897 to 6,172 s each on 4 vCPUs (AMD EPYC, Intel Xeon).", "r²SCAN relaxation, 128 runs (174 atoms): 492 to 6,508 s each on 16 vCPUs (AMD EPYC, Intel Xeon).", "HSE06 single point, 3 runs (174 atoms): 1,021 to 1,399 s each on 16 vCPUs (Intel Xeon)."]}